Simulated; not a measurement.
{"formula": "CaVO3", "space_group": "Pnma", "property": "core-level shift in X-ray photoemission", "of": {"line": "O 1s", "reference": "IrO₂, in space group 136"}, "method": {"name": "r²SCAN without a U or spin–orbit coupling, with a core electron lifted to the Fermi level on one atom in a supercell of 80 atoms, and the valence electrons relaxed (ΔSCF). Our own script subtracts the reference crystal's result", "program": "VASP 6.6.1", "known_error": "Our only tests on magnets were ten lines of Fe, Co, Ni, NiO, Co₃Sn₂S₂, CuBi₂O₄ and VN (to which r²SCAN gives moments), of which divalent Cu's lay 1.5 eV below the measured one, and the others from 0.7 below to 0.4 above, while in ionic oxides without moments most lines were about 1 eV too high."}, "notes": ["The spins were started in the crystal's antiferromagnetic order, but without its U. The reference, IrO₂, is calculated with no moments allowed, so any shift includes what the moments themselves do.", "The sites of O are numbered as the structure lists them, and a value without a site is the mean over its atoms.", "A positive shift is a higher binding energy than the reference's. The initial-state part is from the level's depth in the ground state, and the screening part is positive where the hole is screened less well than in the reference. Satellites, vibrations and surfaces are left out.", "The level's depth is from the crystal's own cell, and the screening part from two runs of the supercell with the same settings, with the hole and without. There the hole's atom is a species of its own, and the others may have softer PAW files.", "The reference was calculated at its measured structure.", "The remaining notes are on the crystal's structure and ground state.", "r²SCAN+U can choose the wrong magnetic order, or give one to a crystal that really has none.", "A U can give moments to a compound with one d electron that really has none, as it does the metal SrVO₃, and VO₂, whose ions really pair."], "caution": "Some of these results are doubtful; see the notes after them.", "structure": {"cell": {"a": 5.302, "b": 7.669, "c": 5.296}, "sites": [["Ca", "4c", 0.036, 0.25, 0.4961], ["V", "4a", 0, 0, 0], ["O", "4c", 0.4851, 0.25, 0.5677], ["O", "8d", 0.2183, 0.5343, 0.7011]], "relaxed_in": "r²SCAN+U (U = 1 eV on V)", "starting_structure": "a calculated one from the Materials Project"}, "values": {"binding_energy_from_the_fermi_level_eV": 528.93, "binding_energy_shift_eV": -1.07, "initial_state_part_eV": -1.52, "screening_part_eV": 0.45, "binding_energy_from_the_fermi_level_by_site_eV": {"O1": 528.7, "O2": 529.04}, "binding_energy_shift_by_site_eV": {"O1": -1.3, "O2": -0.96}, "initial_state_part_by_site_eV": {"O1": -1.82, "O2": -1.37}, "screening_part_by_site_eV": {"O1": 0.52, "O2": 0.41}, "counted_from": "the Fermi level", "reference_counted_from": "the Fermi level"}, "ground_state": {"method": "r²SCAN+U", "program": "our DFT code", "energy_above_hull_meV_per_atom": 0, "magnetic_order": "antiferromagnetic"}, "notes_on_the_results": {"notes": ["A magnetic oxide or halide that has no gap here may be a false metal, whose orbitals can rearrange throughout the supercell once the hole lowers the symmetry, and so make the hole too cheap. A cell of 40 atoms gives the same cost within 0.1 eV, which shows no sign of such a rearrangement. It doesn't tell whether the real crystal has a gap.", "Its ground state has a gap, but any that it has in VASP's r²SCAN is too narrow to be told from none on this mesh, so it is treated as a metal."]}, "run_times": {"this_property": ["VASP, r²SCAN ground state with its core levels, 2 runs: 61 s (6 atoms, 1,408 k-points) and 13 min (20 atoms, 200 k-points, spin-polarised) on 16 vCPUs.", "VASP, r²SCAN ΔSCF core-level binding energy from a ground state and a core-hole run, 5 runs: from 14 min (40 atoms, 54 k-points, spin-polarised) to 70 min (80 atoms, 3×3×3 k-mesh, spin-polarised) on 16 vCPUs, summing to 2.7 h.", "Together these used 47 vCPU-hours.", "Its runs, timed or not, include those on its reference."]}}